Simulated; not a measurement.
{"formula": "SrCaPdSi3", "space_group": "Fmmm", "property": "Bader charges", "method": {"name": "r²SCAN, with Bader's analysis of the density", "program": "our DFT code", "known_error": "In our tests on over 100 crystals, our DFT code's and VASP's mean charges of an element differed by 0.01 e in the median, and by about 0.3 e at most, in perchlorates, where our DFT code's match a calculation with all the electrons."}, "notes": ["Sites are numbered by element in the order of the structure's list, and are given only where an element's atoms differ by 0.05 e or more.", "A Bader charge is not an oxidation state: in a salt it's usually smaller, and in an alloy it also counts how the atoms share the space.", "Our own script averages the atoms' charges, and gives any maximum of the density on a bond between two like atoms of a non-metal or metalloid to those atoms.", "Electrons between the atoms, as in an electride, count as an atom's unless the density has a maximum there."], "values": {"mean_charges_e": {"Sr": 1.37, "Ca": 1.45, "Pd": -1.18, "Si": -0.55}, "charges_of_unlike_sites_e": {"Si1": -0.49, "Si2": -0.57}, "mean_basin_volumes_Å3": {"Sr": 18.5, "Ca": 14.5, "Pd": 27.0, "Si": 24.1}}, "structure": {"cell": {"a": 8.276, "b": 8.977, "c": 14.245}, "sites": [["Sr", "8h", 0, 0.2465, 0], ["Ca", "8f", 0.25, 0.25, 0.25], ["Pd", "8i", 0, 0, 0.1681], ["Si", "8i", 0, 0, 0.3334], ["Si", "16n", 0.2479, 0, 0.4152]], "relaxed_in": "r²SCAN", "starting_structure": "a calculated one from the Open Quantum Materials Database"}, "ground_state": {"method": "r²SCAN", "program": "our DFT code", "energy_above_hull_meV_per_atom": 14, "magnetic_order": "none"}, "run_times": {"this_property": ["Our DFT code, r²SCAN single point with Bader charges (12 atoms, 360 k-points): 11 s on 16 vCPUs (AMD EPYC)."]}}